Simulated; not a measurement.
{"formula": "InS", "space_group": "Immm", "property": "relaxed structure and formation energy", "method": {"name": "r²SCAN+rVV10", "program": "dft"}, "notes": ["The hull is built from a list of measured and predicted phases of these elements, in the same method. Most of those were relaxed by a learned potential and then loosely by DFT, which in a few left the potential's cell as it was.", "The formation energy is relative to fcc In and orthorhombic S₈.", "The gap in r²SCAN+rVV10 is typically 20 to 30% too narrow, by our tests."], "values": {"formation_energy_eV_per_atom": -0.685, "energy_above_hull_meV_per_atom": 21, "cohesive_energy_eV_per_atom": 3.55, "band_gap_eV": 1.76, "gap_is_direct": false, "least_direct_gap_eV": 1.89, "density_g_per_cm3": 4.7, "volume_Å3_per_atom": 25.96, "magnetic_order": "none", "dimensions_of_bonding": 3, "is_polar": false, "nearest_neighbours_Å": {"In–S": 2.52}, "neighbours": {"In": "4 S (2 at 2.52 and 2 at 2.82 Å) and 1 In at 2.77 Å [InS₄, all to one side, with angles of 85, 102 and 163°]", "S": "4 In (2 at 2.52 and 2 at 2.82 Å)"}, "lowest_mixture_of_other_formulas": [{"formula": "In6S7", "space_group": "P2_1/m", "share_of_atoms": 0.65, "formation_energy_eV_per_atom": -0.719, "structure_is_from": "the Materials Project"}, {"formula": "In4S3", "space_group": "Pnnm", "share_of_atoms": 0.35, "formation_energy_eV_per_atom": -0.584, "structure_is_by_analogy": true}], "energy_above_that_mixture_meV_per_atom": -13}, "measured": ["Measured on InS (orthorhombic, Pnnm): band gap 2.11 eV (single crystal, 10 K, optical absorption).", "Measured on InS (Pnnm): band gap 1.9 eV (single crystal, 300 K, optical measurements).", "Measured on InS (β, orthorhombic, Pnnm): band gap 2.07 eV (indirect).", "Measured on InS (Pnnm): density 5.18 g/cm³.", "Measured on InS (Pnnm): formation enthalpy -138.1 kJ/mol (298.15 K).", "Measured on InS (Pnnm): formation enthalpy -33 kcal/mol (298 K).", "Measured on InS (Pnnm): formation enthalpy -33.6 kcal/mol (298 K, combustion calorimetry).", "Measured on InS (Pnnm): smallest direct gap 2.44 eV (single crystal, 300 K, optical measurements).", "Measured on InS (β, orthorhombic): smallest direct gap 2.58 eV.", "Measured on InS (Pnnm): volume 23.29 Å³/atom (diffraction)."], "structure": {"cell": {"a": 3.902, "b": 5.578, "c": 9.54}, "sites": [["In", "4i", 0, 0, 0.1451], ["S", "4j", 0.5, 0, 0.312]], "relaxed_in": "r²SCAN+rVV10", "before_relaxation": {"source": "a calculated one from the Alexandria database", "space_group": "C2/m", "cell": {"a": 11.231, "b": 3.987, "c": 5.78, "beta": 120.92}, "sites": [["In", "4i", 0.1433, 0, 0.1853], ["S", "4i", 0.1942, 0, 0.6944]]}}, "notes_on_the_results": {"notes": ["DFT reaches this structure both by itself and after a learned potential has taken the relaxation's first steps. No distortion of lower symmetry was looked for, except any that an order of spins or orbitals brings, so the crystal may be unstable against one.", "The crystal's relaxation began in space group C2/m with 4 atoms in the primitive cell, and ended within 0.03 Å of the higher symmetry of space group Immm.", "Through its 4 S, In shares edges with 4 In, and corners with 4 In (In–S–In 102 to 163°).", "The crystal's strongest bonds, judged by their lengths, formed layers before its relaxation, and now form a three-dimensional network. A bond that joins them, In–S, has shortened from 3.17 to 2.82 Å.", "The crystal lies 21 meV per atom above another structure of this formula, a measured one (COD 1540925) in space group Pnnm. That structure has a formation energy of −0.706 eV per atom and 23.7 Å³ per atom, and is listed with 8 atoms in its primitive cell. On its own mesh of k-points, that structure's gap is 1.6 eV in r²SCAN+rVV10.", "No moments survive from a start with parallel spins.", "The band gap is indirect, from a point near k = (0.5, 0.5, 0.5) to a point near k = (0, 0, 0.61). The least direct gap lies at a point near k = (0, 0, 0.69). Here k is in the reciprocal axes of the conventional cell."], "on_the_method": {"known_error": "On compounds with a large volume per atom in our tests, it missed measured formation enthalpies by 0.06 eV per atom and volumes by 1.7% on average. Its competing phases and elements may have used any of our builds. Put on one zero, their energies agreed within 0.13 meV per atom in nine of ten, but about one magnetic run in fifty ended in another state."}}, "run_times": {"relaxation_and_ground_state": ["The learned potential PET-MAD, first guess at the structure, which DFT may not use (4 atoms): 11 s on 4 vCPUs (AMD EPYC).", "r²SCAN+rVV10 single point, 2 runs (4 atoms, 80 k-points, spin-polarised): 6 to 7 s each on 4 vCPUs (AMD EPYC).", "r²SCAN+rVV10 relaxation, 3 runs (4 atoms): from 8 s (80 k-points, 2 steps) to 11 s (80 k-points, 8 steps) on 4 vCPUs (AMD EPYC), summing to 27 s.", "r²SCAN+rVV10 relaxation (4 atoms, 384 k-points, 6 steps): 8 s on 16 vCPUs (AMD EPYC).", "r²SCAN+rVV10 single point with band energies, 3 runs (4 atoms, 80 k-points): from 4 s (bands at 22 k-points) to 8 s (bands at 164 k-points) on 4 vCPUs (AMD EPYC), summing to 17 s.", "Together these used 6.7 vCPU-minutes."]}}